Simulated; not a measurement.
{"material": "amorphous Ta₃₄Hf₂₉Y₂₄Ti₁₃ oxide", "family": "amorphous high-κ oxides", "design": {"base": "Ta", "second": "Ti", "second_percent": 13, "third": "Y", "third_percent": 24, "fourth": "Hf", "fourth_percent": 29, "nitrogen": 0}, "nominal_atomic_percent": {"Hf": 9.51, "O": 67.21, "Ta": 11.15, "Ti": 4.26, "Y": 7.87}, "method": "The learned potential PET-MAD-S 1.6 cooled 6 melts of about 102 atoms (starting temperature 4300 to 4500 K) at 94 to 99 K/ps, with its pressure corrected to DFT's, to 45% of their starting temperature, and then to 300 K in a few ps. r²SCAN+rVV10 then relaxed each glass's atoms and volume at 0 K. Springs kept the hot anions from pairing. So fast a quench leaves more disorder than a real glass has, and the composition may really crystallise or unmix. VASP then calculated the cells in r²SCAN+rVV10 at one k-point, without spin. A cell counts as relaxed if no force is over 0.15 eV/Å. A learned potential proposes how the ions follow a strain or a field, and directions in which it slides are pinned. That can leave one cell's modulus a fifth too high. The moduli are Voigt's averages, an upper bound. Neighbours are counted within 1.32 times the cation's usual distance to its three nearest anions, and their means are over the cations. The mean bond length averages each kind of bond's median. The formation energy is from the elements' crystals and molecules, whose runs had their own cutoff and k-meshes, with no correction. The electrons' responses are plain r²SCAN's. The spectrum is of independent electrons on a finer mesh, with the empty bands raised by HSE06's shift. Tauc's line is fitted where α is 30,000 to 200,000 per cm, and no gap is given where it ends well below the cells' lowest transitions. The index is at 633 nm, from ε∞ in a finite field, with that spectrum's dispersion.", "check_against_measurements": {"summary": "Against measurements on dense films and bulk glasses of oxides and oxynitrides, this method's mean error, and its root-mean-square error in a change, were: density 1% low and 5% (45 cases); Young's modulus 18% low and 21% (29 cases); index 1% high and 3% (34 cases); dielectric constant κ 3% low and 37% (76 cases); Tauc gap 13% low and 23% (31 cases, and 1 with no value). Over amorphous materials of all sorts, they were 1% high and 2% for 50 bond lengths, and 1% high and 13% for 53 coordination numbers. No formation energy or thermal conductivity was compared.", "properties": {"density": {"bar": "met", "least_change_taken_as_resolved": "12%"}, "Young's modulus": {"bar": "missed, with an error in a change of 21% (23% among films), against a bar of 11% and 64% for predicting no change", "least_change_taken_as_resolved": "26%"}, "refractive index": {"bar": "missed, with an error in a change of 4.1% among films, against a bar of 3.5% and 19% for predicting no change", "least_change_taken_as_resolved": "7%"}, "dielectric constant κ": {"bar": "missed, with an error in a change of 37% (45% among films), against a bar of 15% and 90% for predicting no change", "least_change_taken_as_resolved": "57%"}, "Tauc gap": {"bar": "missed, with an error in a change of 23%, against a bar of 9% and 39% for predicting no change", "least_change_taken_as_resolved": "26%"}, "mean bond length": {"bar": "missed, with an error in a change of 2.7% among films, against a bar of 2% and 22% for predicting no change", "least_change_taken_as_resolved": "4%"}, "mean coordination number": {"bar": "missed, with an error in a change of 13% (15% among films), against a bar of 10% and 69% for predicting no change", "least_change_taken_as_resolved": "17%"}}}, "density_g_per_cm3": {"mean": 7.367, "standard_error": 0.082, "cells": 6}, "youngs_modulus_gpa": {"mean": 117.113, "standard_error": 6.23, "cells": 6}, "refractive_index": {"mean": 2.115, "standard_error": 0.01, "cells": 4}, "static_dielectric_constant": {"mean": 19.981, "standard_error": 0.841, "cells": 4}, "tauc_gap_ev": {"mean": 4.474, "standard_error": 0.048, "cells": 4}, "mean_coordination": {"mean": 6.29, "standard_error": 0.063, "cells": 6}, "mean_bond_length_angstrom": {"mean": 2.106, "standard_error": 0.003, "cells": 6}, "formation_energy_ev_per_atom": {"mean": -3.469, "standard_error": 0.008, "cells": 6}, "reuss_lower_bound_on_youngs_modulus_gpa": 100.199, "neighbours": {"Hf": {"O": {"number": 6.397, "median_distance_angstrom": 2.102}}, "O": {"Hf": {"number": 0.905, "median_distance_angstrom": 2.102}, "Ta": {"number": 0.993, "median_distance_angstrom": 1.986}, "Ti": {"number": 0.334, "median_distance_angstrom": 1.897}, "Y": {"number": 0.837, "median_distance_angstrom": 2.336}}, "Ta": {"O": {"number": 5.985, "median_distance_angstrom": 1.986}}, "Ti": {"O": {"number": 5.269, "median_distance_angstrom": 1.897}}, "Y": {"O": {"number": 7.146, "median_distance_angstrom": 2.336}}}, "spectrum": {"note": "Near and below the gap it includes the defect states that so fast a quench leaves.", "photon_energy_ev": [3.5, 4.0, 4.5, 5.0, 5.5, 6.0, 6.5, 7.0, 7.5], "epsilon_2": [0.0, 0.0, 0.027, 0.343, 1.031, 2.309, 3.5, 4.458, 4.812]}, "notes_on_the_results": {"remarks": ["HSE06's highest filled and lowest empty levels at Γ, which may be a defect's, lie 4.25, 4.74, 4.49, 4.31 eV apart in the cells. It puts the six levels on each side of the gap 1.19 eV further apart, on average, than r²SCAN does.", "Tauc's line is fitted to the cells' mean r²SCAN spectrum of independent electrons, raised by that much, where α is 30,000 to 200,000 cm⁻¹. α first reaches 10,000 cm⁻¹ at 4.70 eV and 100,000 cm⁻¹ at 5.45 eV.", "The cells' own indices are 2.109, 2.089, 2.134, 2.126, and those cells' mean density is 7.415 g/cm³."]}, "run_times": ["melt and quench on the learned potential PET-MAD-S 1.6 (with VASP's single points, to correct its pressure), 6 runs (97 to 104 atoms): 7,096 to 14,790 s each on 4 vCPUs (AMD EPYC).", "r²SCAN+rVV10 relaxation in VASP, 6 runs (97 to 104 atoms): 1,033 to 2,668 s each on 16 vCPUs (AMD EPYC).", "r²SCAN response to a field in VASP, 4 runs (97 to 104 atoms): 2,264 to 2,887 s each on 16 vCPUs (AMD EPYC).", "r²SCAN+rVV10 force constants in VASP, 4 runs (97 to 104 atoms): 624 to 2,436 s each on 16 vCPUs (AMD EPYC, Intel Xeon).", "r²SCAN+rVV10 elastic constants in VASP, 6 runs (97 to 104 atoms): 1,327 to 2,570 s each on 16 vCPUs (AMD EPYC, Intel Xeon).", "HSE06 levels in VASP, 4 runs (97 to 104 atoms): 295 to 676 s each on 16 vCPUs (AMD EPYC).", "r²SCAN optical spectrum in VASP, 4 runs (97 to 104 atoms): 547 to 1,564 s each on 16 vCPUs (AMD EPYC, Intel Xeon)."]}